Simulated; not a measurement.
{"what": "Decomposition of CH3CH2CHCH2 in the gas", "formula": "C4H8", "about": "The first step by which one uncharged molecule falls into two, in the gas, which competes with atomic layer deposition. Routes of several steps, chains of radicals, reactions between molecules and those on surfaces weren't searched, and any of them can be far faster. The molecule is a precursor, a co-reactant or a possible by-product of a cycle that deposits a conductor, and may never have been made. Formulas show which atoms are joined, and no multiple bonds.", "method": {"program": "The DFT code, in Gaussian basis sets, with all electrons and scalar relativity (X2C), but for the values that are marked as in plane waves.", "search": "The learned potential OrbMol-v2 searched each species' shapes, conformers and spins. It also ranked the breaking of every bond outside a ring, and the usual eliminations, in which an atom or group moves through a ring of up to six to another that then leaves. It sought the saddles of up to six with low products. DFT followed the loss of each ligand from a metal, and what the potential found likeliest of the rest. Retro-ene steps, those that break two bonds of a ring, and most within one alkyl group weren't searched.", "structures": "The lowest few forms of each low spin, and the saddles, were relaxed in PBE0-D3(BJ), which also gave the harmonic vibrations. That used x2c-TZVPPall on C and H, and the energies' basis on other atoms.", "energies": "Single points on those structures, each with a search for lower electronic states, in x2c-TZVPPall (quadruple zeta from K on) with added diffuse functions, and with no counterpoise correction. Open shells are unrestricted, and so is a singlet where that lowers it. Each species has the spin that is lowest in ωB97M-V, which is the main method, and a saddle has the molecule's. ωB97M(2) is a double hybrid, which can fail badly for a partly filled d shell.", "CCSD(T)": "On restricted Hartree–Fock orbitals, in x2c-TZVPPall, plus MP2's change on going to x2c-QZVPPall with added diffuse functions. Hf to Hg instead have cc-pwCVTZ-PP and cc-pwCVQZ-PP, with core potentials. The valence is correlated, with any shells just under it. It isn't extrapolated to a complete basis.", "plane_waves": "Four functionals that are used on metals' surfaces are shown for comparison, and enter no rate. They are PAW single points on the same structures and spins, with 10 Å or more between periodic images, and cutoffs centred on 510 or 570 eV. RPBE has no dispersion, and optB88-vdW is close kin to rev-vdW-DF2, so their agreement shows little.", "thermal_terms": "An ideal gas of rigid rotors with unscaled harmonic vibrations, in one conformer. The entropy of modes under about 100 cm⁻¹ is damped by Grimme's formula. All the methods share these terms, and the spin–orbit shift.", "charges_and_bond_orders": "Intrinsic charges come from the DFT code's own form of intrinsic atomic orbitals, and bond orders are Wiberg–Mayer indices in similar orbitals.", "rates": "A channel with a saddle has transition-state theory's rate, with no tunnelling. One without is a rough ceiling, as no path was calculated: the equilibrium constant, times the rate at which its products would rejoin at every collision of hard spheres 5 Å across. That ceiling and kT/h cap every channel. A barrier to rejoining, a change of spin or the need to line up can make the real rate lower by powers of ten. Each is then slowed to 100 Pa of N2 by Lindemann and Hinshelwood's formula, with strong collisions and harmonic states. They're forward rates alone, and an error of 10 kJ/mol changes one 8-fold at 300 °C. The shared entropies' error can be tenfold too, and isn't in the spread."}, "check_against_measurements": "On 36 measured main-group bond enthalpies (nearly all to H, halogens or alkyls, and none of them to Ga or In), ωB97M-V is off by a mean of 10 kJ/mol (3.1%), and passes the marks that were set beforehand. Against 5 measured rates of silanes' and aluminium alkyls' eliminations at high pressure, the rates were off by a mean factor of 18.1 in ωB97M-V, 19.8 in PBE0-D3(BJ) and 86.0 in r²SCAN-D4. As free-energy barriers, in ωB97M-V, 8 differences between them of over 0.2 eV (0.68 on average) were 29% off, and 100% had the right sign. So ωB97M-V missed our pass mark (tenfold, with differences under 50% off and 85% right in sign). No transition metal's rate was checked, nor the slowing at low pressure.", "searched": {"starts_of_the_molecule": 32, "channels_ranked_by_the_learned_potential": 10, "saddles_sought": 3, "saddles_that_it_found": 3}, "doubts": ["A molecule with a ring or a multiple bond often falls apart fastest by a shift of hydrogen, a retro-ene step or its ring's opening, which the total lacks.", "Some of these results are doubtful; see the notes after them."], "channels": [{"reaction": "CH3CH2CHCH2 → CH2CHCH2 + CH3", "how": "a covalent bond breaks", "products_less_the_molecule": {"enthalpy_at_298_K_kJ_per_mol": {"ωB97M-V": 314.6, "PBE0-D3(BJ)": 302.1, "r²SCAN-D4": 271.9, "ωB97M(2)": 320.1, "CCSD(T)": 310.4}, "agreement": "They agree on its sign, and span 48 kJ/mol, or 15% of ωB97M-V's.", "the_same_in_plane_waves": {"rev-vdW-DF2": 301.7, "r²SCAN+rVV10": 273.7, "optB88-vdW": 293.2, "RPBE": 268.7}, "PBE0-D3(BJ)_entropy_at_298_K_and_1_bar_J_per_mol_K": 160}, "ceiling_on_the_forward_rate_at_300_°C": {"log10_per_s_in_100_Pa_of_N2": {"ωB97M-V": -10.2, "PBE0-D3(BJ)": -9.0, "r²SCAN-D4": -6.4, "ωB97M(2)": -10.7, "CCSD(T)": -9.8}, "in_ωB97M-V": {"at_high_pressure": {"log10_per_s": -10.2, "Arrhenius_energy_kJ_per_mol": 316, "log10_of_the_prefactor_per_s": 18.6}, "log10_of_the_share_of_10_Pa_of_this_reactant_that_this_step_alone_would_split_at_equilibrium": -8.1}}}, {"reaction": "CH3CH2CHCH2 → CH3CHCHCH2 + H", "how": "a covalent bond breaks", "products_less_the_molecule": {"enthalpy_at_298_K_kJ_per_mol": {"ωB97M-V": 350.2, "PBE0-D3(BJ)": 331.1, "r²SCAN-D4": 321.2, "ωB97M(2)": 354.5, "CCSD(T)": 352.5}, "agreement": "They agree on its sign, and span 33 kJ/mol, or 10% of ωB97M-V's.", "the_same_in_plane_waves": {"rev-vdW-DF2": 339.3, "r²SCAN+rVV10": 321.5, "optB88-vdW": 335.8, "RPBE": 314.8}, "PBE0-D3(BJ)_entropy_at_298_K_and_1_bar_J_per_mol_K": 122}, "ceiling_on_the_forward_rate_at_300_°C": {"log10_per_s_in_100_Pa_of_N2": {"ωB97M-V": -14.8, "PBE0-D3(BJ)": -13.1, "r²SCAN-D4": -12.2, "ωB97M(2)": -15.2, "CCSD(T)": -15.0}, "in_ωB97M-V": {"at_high_pressure": {"log10_per_s": -14.8, "Arrhenius_energy_kJ_per_mol": 353, "log10_of_the_prefactor_per_s": 17.3}, "log10_of_the_share_of_10_Pa_of_this_reactant_that_this_step_alone_would_split_at_equilibrium": -10.7}}}], "these_channels_together": {"conditions": "10 Pa of the vapour in 100 Pa of N2. In ωB97M-V at 300 °C the fastest is CH3CH2CHCH2 → CH2CHCH2 + CH3, which has only a ceiling. It's for single molecules, with no oligomer counted.", "fastest_of_them_at_300_°C": "the same in every method", "log10_of_the_ceiling_on_the_forward_rate_per_s": {"100 °C": {"ωB97M-V": -25.6, "PBE0-D3(BJ)": -23.8, "r²SCAN-D4": -19.6, "ωB97M(2)": -26.3, "CCSD(T)": -25.0}, "200 °C": {"ωB97M-V": -16.2, "PBE0-D3(BJ)": -14.9, "r²SCAN-D4": -11.6, "ωB97M(2)": -16.8, "CCSD(T)": -15.8}, "300 °C": {"ωB97M-V": -10.2, "PBE0-D3(BJ)": -9.0, "r²SCAN-D4": -6.4, "ωB97M(2)": -10.7, "CCSD(T)": -9.8}, "400 °C": {"ωB97M-V": -5.9, "PBE0-D3(BJ)": -5.0, "r²SCAN-D4": -2.8, "ωB97M(2)": -6.3, "CCSD(T)": -5.6}}, "spread_across_methods_in_powers_of_ten": {"100 °C": 6.7, "200 °C": 5.3, "300 °C": 4.3, "400 °C": 3.5}, "°C_at_which_the_ceiling_on_the_forward_rate_reaches_0.01_per_s": {"ωB97M-V": 535, "PBE0-D3(BJ)": 500, "r²SCAN-D4": 430, "ωB97M(2)": 545, "CCSD(T)": 520}, "°C_at_which_CH3CH2CHCH2 → CH2CHCH2 + CH3_alone_would_split_1%_of_10_Pa_of_its_reactant_at_equilibrium": {"ωB97M-V": 715, "PBE0-D3(BJ)": 675, "r²SCAN-D4": 580, "ωB97M(2)": 730, "CCSD(T)": 700}}, "species": [{"species": "CH3CH2CHCH2", "spin_in_ωB97M-V": "singlet", "in_PBE0-D3(BJ)": {"bond_lengths_Å": {"C–H": [1.08, 1.09, 1.1], "C–C": [1.33, 1.49, 1.52]}, "dipole_moment_D": 0.52, "highest_filled_level_eV": -7.34, "orbital_gap_eV": 7.23, "zero_point_energy_kJ_per_mol": 285.4, "entropy_at_298_K_J_per_mol_K": 292, "atoms_Å": "C 0.000 0.000 0.000; H 0.498 0.916 -0.295; H -1.077 0.041 0.100; C 0.667 -1.122 0.230; H 0.108 -2.007 0.525; C 2.146 -1.310 0.127; H 2.512 -1.682 1.091; H 2.339 -2.128 -0.578; C 2.934 -0.082 -0.283; H 2.622 0.280 -1.265; H 4.001 -0.307 -0.334; H 2.799 0.733 0.431"}}, {"species": "CH2CHCH2", "spin_in_ωB97M-V": "doublet", "in_PBE0-D3(BJ)": {"bond_lengths_Å": {"C–H": [1.08, 1.09], "C–C": [1.38]}, "atoms_Å": "C 0.000 0.000 0.000; H -0.491 -0.915 0.302; H 0.839 0.341 0.595; C -0.421 0.713 -1.101; H -1.267 0.323 -1.661; C 0.154 1.884 -1.545; H -0.220 2.401 -2.418; H 1.000 2.319 -1.027"}}, {"species": "CH3", "spin_in_ωB97M-V": "doublet", "in_PBE0-D3(BJ)": {"bond_lengths_Å": {"C–H": [1.08]}, "atoms_Å": "C 0.000 0.000 0.000; H 0.208 0.568 0.894; H -0.318 -1.029 0.076; H 0.110 0.460 -0.970"}}, {"species": "CH3CHCHCH2", "spin_in_ωB97M-V": "doublet", "in_PBE0-D3(BJ)": {"bond_lengths_Å": {"C–H": [1.08, 1.09], "C–C": [1.38, 1.48]}, "atoms_Å": "C 0.000 0.000 0.000; H 0.113 -0.509 -0.947; H -0.130 1.075 -0.021; C 0.019 -0.689 1.192; H 0.153 -1.768 1.152; C -0.118 -0.119 2.441; H -0.252 0.958 2.501; C -0.094 -0.878 3.715; H 0.712 -0.534 4.372; H -1.024 -0.745 4.278; H 0.045 -1.946 3.542"}}, {"species": "H", "spin_in_ωB97M-V": "doublet"}], "relaxed_again_in_plane_waves": {"method": "From the same search, relaxed in rev-vdW-DF2 with the spin held, and with vibrations by finite differences. Its entropy is harmonic, at 1 bar, with softer modes raised to 50 cm⁻¹.", "species": [{"species": "CH3CH2CHCH2", "in_rev-vdW-DF2": {"spin": "singlet", "entropy_at_298_K_J_per_mol_K": 298, "wavenumbers_cm⁻¹_(imaginary_as_negative)": "105 226 310 426 636 775 842 902 960 991 1007 1059 1166 1248 1280 1299 1360 1409 1431 1448 1457 1655 2915 2943 2962 3009 3016 3022 3041 3126"}}]}, "notes_on_the_results": {"doubts": ["The DFT code warned of CH2CHCH2 in CCSD(T) (reference not lowest), so that method's value is less sure."]}, "run_times": ["search over shapes, conformers and spins, with the learned potential OrbMol-v2, 4 runs (4 to 12 atoms): 16 to 42 s each on 4 vCPUs (AMD EPYC, Intel Xeon).", "rev-vdW-DF2 relaxations and vibrations in plane waves, in the DFT code (12 atoms): 664 s on 8 vCPUs (AMD EPYC).", "single points in four functionals in plane waves, in the DFT code, 6 runs (1 to 12 atoms): 64 to 138 s each on 8 vCPUs (AMD EPYC).", "PBE0-D3(BJ) relaxations and vibrations, in the DFT code, 5 runs (1 to 12 atoms): 3 to 60 s each on 4 vCPUs (AMD EPYC).", "single points in four functionals, with PBE0's charges and bond orders, in the DFT code, 5 runs (1 to 12 atoms): 4 to 40 s each on 4 vCPUs (AMD EPYC).", "survey of the ways to fall apart, with the learned potential OrbMol-v2 (12 atoms): 27 s on 4 vCPUs (AMD EPYC).", "CCSD(T) in a triple-zeta basis, and MP2 in a quadruple-zeta one, in the DFT code, 4 runs (8 to 12 atoms): 17 to 70 s each on 8 vCPUs (AMD EPYC).", "CCSD(T) in a triple-zeta basis, and MP2 in a quadruple-zeta one, in the DFT code, 2 runs (1 to 4 atoms): 2 to 4 s each on 4 vCPUs (AMD EPYC).", "search for a saddle point, with the learned potential OrbMol-v2, 3 runs (12 atoms): 114 to 218 s each on 4 vCPUs (AMD EPYC)."]}